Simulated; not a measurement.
{"formula": "Li2Ni(PO4)F", "space_group": "Pnma", "property": "effective masses", "method": {"name": "r²SCAN+U without spin–orbit coupling or phonons, as the bare bands' conductivity masses, averaged over each edge's carriers at 300 K", "program": "The DFT code and BoltzTraP2 26.3.1"}, "notes": ["A carrier's mass is the harmonic mean over directions.", "The distance to the next band is the least at one k-point, among the states within 0.1 eV of the edge.", "A density-of-states mass is that of one band with both spins which would hold as many carriers.", "The moments are held in their order, which a real crystal may have lost at 300 K. Another order, even of nearly the same energy, can halve or double a heavy mass.", "Values are capped at 50 mₑ. A heavier mass is only rough, and the interpolation's noise can make it far too light.", "These masses can depend strongly on the U, and with the same U two codes differed by a quarter in one of our tests. Real carriers in such a crystal may hop as small polarons, which are left out.", "Coordinates of k are in the reciprocal axes of the conventional cell.", "The remaining notes are on the crystal's structure and ground state.", "In our tests on oxides of divalent Mn or Ni, the gap in r²SCAN with a U was mostly too narrow, by up to 1.8 eV.", "r²SCAN+U can choose the wrong magnetic order, or give one to a crystal that really has none."], "caution": "Some of these results are doubtful; see the notes after them.", "structure": {"cell": {"a": 10.437, "b": 6.281, "c": 10.816}, "sites": [["Li", "4c", 0.0266, 0.25, 0.2273], ["Li", "4c", 0.2717, 0.25, 0.9185], ["Li", "8d", 0.2384, 0.0051, 0.1675], ["Ni", "4a", 0, 0, 0], ["Ni", "4b", 0, 0, 0.5], ["P", "4c", 0.0219, 0.25, 0.7561], ["P", "4c", 0.2435, 0.25, 0.4216], ["O", "4c", 0.1693, 0.25, 0.7573], ["O", "4c", 0.2159, 0.25, 0.2829], ["O", "4c", 0.3898, 0.25, 0.4441], ["O", "4c", 0.4723, 0.25, 0.8791], ["O", "8d", 0.0357, 0.5523, 0.1804], ["O", "8d", 0.1902, 0.0491, 0.4862], ["F", "4c", 0.128, 0.25, 0.0252], ["F", "4c", 0.4521, 0.25, 0.1173]], "relaxed_in": "r²SCAN+U (U = 2.4 eV on Ni)", "starting_structure": "a calculated one from the Materials Project"}, "values": {"electron_mass_mₑ": 19, "electron_masses_by_direction_mₑ": {"along b": 6.6, "along a": "over 50", "along c": "over 50"}, "electron_density_of_states_mass_mₑ": 10, "effective_density_of_conduction_states_at_300_K_per_cm3": 8e+20, "conduction_bottom_at": "Γ", "distance_to_the_next_conduction_band_of_its_spin_eV": 0.0, "distance_to_the_conduction_bottom_of_the_other_spin_eV": 0.06, "hole_mass_mₑ": 3.9, "hole_masses_by_direction_mₑ": {"along b": 2.5, "along c": 4.8, "along a": 6.1}, "hole_density_of_states_mass_mₑ": 3.5, "effective_density_of_valence_states_at_300_K_per_cm3": 1.6e+20, "valence_top_at": "zone-boundary point k = (0.5, 0, 0.5)", "distance_to_the_next_valence_band_of_its_spin_eV": 0.0, "distance_to_the_valence_top_of_the_other_spin_eV": 0.07}, "ground_state": {"method": "r²SCAN+U", "program": "dft", "energy_above_hull_meV_per_atom": 0, "magnetic_order": "ferrimagnetic"}, "notes_on_the_results": {"notes": ["Electrons, whose edge lies at Γ: 6.59 mₑ along b, 510 along a and 520 along c, with a harmonic mean of 19.3. Their density-of-states mass, that of one band with both spins which would hold as many carriers as all their valleys do, is 10.0 mₑ. At the edge's own wavevector, the next band of its spin lies 0.01 eV higher. Among the states within 0.1 eV of the edge, that vertical distance falls to zero. The other spin's edge lies about 0.06 eV higher.", "Two bands of one spin meet at the valence top, to within 5 meV.", "The remaining notes are on the crystal's structure and ground state.", "Learned potentials relaxed some other structures of this formula and put them higher, and DFT didn't calculate them, so one may still be lower.", "Its opposed Ni moments are equal, as in an antiferromagnet, and it counts as ferrimagnetic only because no symmetry relates their sites."], "on_the_method": {"known_error": "We have no test on magnets or on bands as narrow as its electrons' and holes', whose masses depend strongly on the functional and the U, and whose real carriers often hop as small polarons."}}, "run_times": {"this_property": ["r²SCAN+U single point with band energies, 8 runs (72 atoms, 54 k-points, spin-polarised): from 53 s (bands at 4 k-points) to 4.8 min (bands at 160 k-points) on 16 vCPUs (AMD EPYC), summing to 25 min.", "BoltzTraP2, band interpolation and Boltzmann transport (72 atoms, 26 bands, 267 irreducible k-points): 9 s on 4 vCPUs (AMD EPYC).", "Together these used 6.7 vCPU-hours."]}}